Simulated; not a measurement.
{"formula": "Pb4MgTi2WO12", "space_group": "I4/mmm", "property": "orbital make-up of the electronic states", "method": {"name": "r²SCAN, with Löwdin's projections of the states", "program": "our DFT code", "known_error": "In our tests on 61 crystals, our DFT code and VASP agreed within 0.05 eV on a centre and 1 point on a share nine times in ten, but another choice of orbitals often changes a share by 10 to 60% of itself, and typically moves a centre by 0.1 eV, or by 0.3 for an early metal's d and 0.7 for a metal's p."}, "notes": ["Our DFT code projects the states on free atoms' orbitals, made orthogonal by Löwdin's method, and our own script averages over energy, so counts and shares are approximate.", "A shell's centre is the mean energy of the middle 80% of its filled states, over all its element's atoms, and its marks are the means around their 10% and 90% points. Its count includes its share of the bonds, so a formally empty shell has one too.", "What a shell has below the lowest energy that is counted, as in the 2s bands of N, O and F, is left out, so its count can be short.", "Energies are from the valence-band top, and states are counted down to −12 eV, or −17 for Pb 6s. A shell may have gaps between its marks, so its centre is a mean and needn't be a level. Weight in a distant band can pull a mark far out, and the centre too.", "The shares of the highest filled and the lowest empty state are means over any states that are degenerate with them. Those within 0.3 eV can differ, since a flatter band nearby can outweigh that state.", "The rest of the states lies in shells that aren't named, such as most elements' outer s, or in no orbital, as between the atoms. Most metals' empty p shells aren't projected on, so their neighbours' counts and shares take in part of that weight.", "These states are calculated without spin–orbit coupling, which would split Pb 6p and W 5d.", "The remaining notes are on the crystal's structure and ground state.", "The gap in r²SCAN is typically 20 to 30% too narrow, by our tests."], "structure": {"cell": {"a": 5.598, "c": 15.931}, "sites": [["Pb", "8g", 0, 0.5, 0.1271], ["Mg", "2a", 0, 0, 0], ["Ti", "4e", 0, 0, 0.2433], ["W", "2b", 0, 0, 0.5], ["O", "4e", 0, 0, 0.1294], ["O", "4e", 0, 0, 0.3776], ["O", "8f", 0.25, 0.25, 0.25], ["O", "8h", 0.2595, 0.2595, 0]], "relaxed_in": "r²SCAN", "starting_structure": "a calculated one from the Materials Project"}, "values": {"filled_shells": {"Pb 6s": {"electrons_per_atom": 1.9, "centre_eV": -5.7, "lower_mark_eV": -7.5, "upper_mark_eV": -1.0}, "Pb 6p": {"electrons_per_atom": 0.8, "centre_eV": -3.43, "lower_mark_eV": -5.3, "upper_mark_eV": -1.4}, "Ti 3d": {"electrons_per_atom": 2.0, "centre_eV": -3.41, "lower_mark_eV": -5.4, "upper_mark_eV": -1.6}, "W 5d": {"electrons_per_atom": 3.0, "centre_eV": -4.62, "lower_mark_eV": -6.5, "upper_mark_eV": -2.5}, "O 2p": {"electrons_per_atom": 5.0, "centre_eV": -2.46, "lower_mark_eV": -5.0, "upper_mark_eV": -0.7}}, "shares_within_0.3_eV_of_the_valence_band_top_percent": {"O 2p": 78, "Pb 6s": 18, "Pb 6p": 1, "Ti 3d": 1, "the rest": 1}, "shares_within_0.3_eV_of_the_conduction_band_bottom_percent": {"Ti 3d": 93, "O 2p": 4, "W 5d": 1, "Pb 6p": 1, "the rest": 1}, "shares_of_the_highest_filled_state_percent": {"O 2p": 74, "Pb 6s": 24, "the rest": 1}, "shares_of_the_lowest_empty_state_percent": {"Ti 3d": 99}}, "ground_state": {"method": "r²SCAN", "program": "our DFT code", "energy_above_hull_meV_per_atom": 26, "magnetic_order": "none"}, "run_times": {"this_property": ["Our DFT code, r²SCAN single point with density of states (20 atoms, 5×5×5 k-mesh, 11×11×11 k-mesh for the density of states): 39 s on 16 vCPUs (Intel Xeon)."]}}